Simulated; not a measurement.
{"formula": "C5H5ClCuN3O2", "space_group": "P2_1/c", "property": "orbital make-up of the electronic states", "method": {"name": "r²SCAN+rVV10, with Löwdin's projections of the states", "program": "our DFT code", "known_error": "In our tests on 61 crystals, our DFT code and VASP agreed within 0.05 eV on a centre and 1 point on a share nine times in ten, but another choice of orbitals often changes a share by 10 to 60% of itself, and typically moves a centre by 0.1 eV, or by 0.3 for an early metal's d and 0.7 for a metal's p."}, "notes": ["Our DFT code projects the states on free atoms' orbitals, made orthogonal by Löwdin's method, and our own script averages over energy, so counts and shares are approximate.", "A shell's centre is the mean energy of the middle 80% of its filled states, over all its element's atoms, and its marks are the means around their 10% and 90% points. Its count includes its share of the bonds, so a formally empty shell has one too.", "Energies are from the valence-band top, and states are counted down to −12 eV. A shell may have gaps between its marks, so its centre is a mean and needn't be a level. Weight in a distant band can pull a mark far out, and the centre too.", "The shares of the highest filled and the lowest empty state are means over any states that are degenerate with them. Those within 0.3 eV can differ, since a flatter band nearby can outweigh that state.", "The rest of the states lies in shells that aren't named, such as most elements' outer s, or in no orbital, as between the atoms. Most metals' empty p shells aren't projected on, so their neighbours' counts and shares take in part of that weight.", "The remaining notes are on the crystal's structure and ground state.", "r²SCAN+rVV10 puts Cu's and Ag's filled d levels too high, so such a compound's gap is typically 0.6 to 1.1 eV too narrow, and can close."], "caution": "Some of these results are doubtful; see the notes after them.", "structure": {"cell": {"a": 3.619, "b": 15.3, "c": 13.074, "beta": 92.43}, "sites": [["Cu", "4e", 0.1516, 0.0206, 0.4139], ["C", "4e", 0.0822, 0.2369, 0.2114], ["C", "4e", 0.093, 0.698, 0.0918], ["C", "4e", 0.0734, 0.6992, 0.7316], ["C", "4e", 0.1447, 0.1531, 0.2544], ["C", "4e", 0.1648, 0.7193, 0.6312], ["O", "4e", 0.4079, 0.6749, 0.4806], ["O", "4e", 0.4196, 0.584, 0.6084], ["N", "4e", 0.0602, 0.1352, 0.3532], ["N", "4e", 0.2897, 0.0891, 0.2001], ["N", "4e", 0.3392, 0.6553, 0.5701], ["H", "4e", 0.1621, 0.2493, 0.134], ["H", "4e", 0.1623, 0.6813, 0.0144], ["H", "4e", 0.1254, 0.6348, 0.7627], ["H", "4e", 0.3366, 0.0296, 0.2317], ["H", "4e", 0.3683, 0.1002, 0.1277], ["Cl", "4e", 0.3559, 0.0711, 0.5961]], "relaxed_in": "r²SCAN+rVV10", "starting_structure": "a measured one from the Crystallography Open Database"}, "values": {"filled_shells": {"Cu 3d": {"electrons_per_atom": 9.8, "centre_eV": -1.05, "lower_mark_eV": -3.2, "upper_mark_eV": -0.3}, "C 2p": {"electrons_per_atom": 2.4, "centre_eV": -6.58, "lower_mark_eV": -10.4, "upper_mark_eV": -2.9}, "O 2p": {"electrons_per_atom": 4.3, "centre_eV": -5.12, "lower_mark_eV": -10.0, "upper_mark_eV": -3.0}, "N 2p": {"electrons_per_atom": 3.0, "centre_eV": -7.29, "lower_mark_eV": -10.3, "upper_mark_eV": -2.8}, "H 1s": {"electrons_per_atom": 0.5, "centre_eV": -7.96, "lower_mark_eV": -10.4, "upper_mark_eV": -5.2}, "Cl 3p": {"electrons_per_atom": 5.6, "centre_eV": -4.22, "lower_mark_eV": -5.5, "upper_mark_eV": -1.4}}, "shares_within_0.3_eV_of_the_valence_band_top_percent": {"Cu 3d": 73, "Cl 3p": 17, "N 2p": 4, "C 2p": 2, "the rest": 4}, "shares_within_0.3_eV_of_the_conduction_band_bottom_percent": {"O 2p": 40, "N 2p": 33, "C 2p": 23, "the rest": 3}, "shares_of_the_highest_filled_state_percent": {"Cu 3d": 70, "Cl 3p": 23, "N 2p": 3, "C 2p": 2, "the rest": 3}, "shares_of_the_lowest_empty_state_percent": {"O 2p": 37, "N 2p": 32, "C 2p": 26, "the rest": 4}}, "ground_state": {"method": "r²SCAN+rVV10", "program": "our DFT code", "energy_above_hull_meV_per_atom": 350, "magnetic_order": "none"}, "notes_on_the_results": {"notes": ["What a shell has below the lowest energy that is counted, as in the 2s bands of N, O and F, is left out, so its count can be short. That limit may run through a band here, so the marks and centres of C 2p, N 2p and H 1s may depend on it."]}, "run_times": {"this_property": ["Our DFT code, r²SCAN+rVV10 single point with density of states (68 atoms, 72 k-points, 300-point k-mesh for the density of states): 3.8 min on 16 vCPUs (AMD EPYC)."]}}